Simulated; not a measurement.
{"formula": "TiAl", "space_group": "P4/mmm", "property": "magnetic moments under pressure", "method": {"name": "r²SCAN, from cells of slightly less and more volume with the shape and atoms relaxed, at 0 K", "program": "dft", "known_error": "In our tests of r²SCAN on three strongly magnetic metals, the net moment's fall with pressure was within 12% of the measured one in two of them, but three times too small in YFe₂, and in 29 crystals whose d ln m/d ln V was 1 or more, another meta-GGA found no magnetic order in half, and typically differed by a factor of two in the rest."}, "caution": "The crystal's structure or ground state is in some doubt; see the notes after the results.", "structure": {"cell": {"a": 2.81, "c": 4.075}, "sites": [["Ti", "1a", 0, 0, 0], ["Al", "1d", 0.5, 0.5, 0.5]], "relaxed_in": "r²SCAN", "starting_structure": "a calculated one from the Materials Project"}, "values": {"log_moment_slope_with_log_volume": 13.9, "hydrostatic_bulk_modulus_GPa": 113}, "measured": ["Measured on TiAl (γ, P4/mmm): bulk modulus 110 GPa (298 K).", "Measured on TiAl (γ, P4/mmm): bulk modulus 111 GPa."], "ground_state": {"method": "r²SCAN", "program": "dft", "energy_above_hull_meV_per_atom": 0, "magnetic_order": "antiferromagnetic", "kind_of_order_is_decided_in_this_method": false}, "notes_on_the_results": {"notes": ["With 2% less and more volume (steps of 0.02 in ln V), and the shape and atoms relaxed, in the same magnetic order, the pressure changes by +2.36 and −2.17 GPa, which is a bulk modulus of 113 GPa. Each 1% of volume changes a by 0.31% and c by 0.38%.", "The integral of the spin density's size, which is 0.23 μB per atom, changes by −30.15% when squeezed and by +25.44% when stretched, so d ln m/d ln V is 13.90.", "The remaining notes are on the crystal's structure and ground state.", "The magnetic order is undecided, since the lowest states are too close to rank with confidence. Only some starts reach its moments, and DFT often gives such a metal moments that the real one lacks, so this one's may not be real."]}, "run_times": {"this_property": ["r²SCAN relaxation in a fixed cell, 6 runs (4 atoms, 3,200 k-points, spin-polarised, 1 step): 6 to 23 s each on 16 vCPUs, summing to 72 s."]}}